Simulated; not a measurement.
{"series": "X• + H₂ → X–H + H (X is the site's own atom), at the dangling bond that H163 leaves in a stack of Si₃N₄ on the polar faces of Al₀.₂₅Ga₀.₇₅N, and in stacks of the same bonding, by the channel's share of Al", "what_changes": "the channel's share of Al", "about": "These values are gathered from the members' own records, and the series may have further members that aren't given here. A pair of members is compared in the methods that have both. The methods disagree on it if two put it in opposite orders, each by more than any stated margin, and it's otherwise too close to tell if one is within that margin. Signs are counted likewise. A percentage is null where the mean size is within the margin. Agreement between methods doesn't show that they're right.", "quantities": [{"quantity": "the barrier from the start, in eV", "methods_and_checks": ["Plane-wave PAW DFT, with waves that fade out about a cutoff of 510 eV and end at 561, the one k-point (¼, ¼, ¼) and 0.01 eV of Gaussian smearing. A learned potential proposed each route, and r²SCAN and HSE06 each relaxed its ends and its elastic band, unless a member's note says otherwise. The other hybrids are single points on HSE06's path, and the other functionals on r²SCAN's. Each member has its own lowest route, so the partner atoms can differ, as well as what the series changes. A route has a start and an end. Each is this route's own local minimum, with the reactants or the products side by side, and their lowest form can lie well under it. A site alone was relaxed once from the clean stack's structure, with no search for lower forms. Against 10 measured activation energies of H₂'s reaction with dangling bonds and of the H's loss, with zero-point terms, HSE06 was 0.35 eV off on average (16% of their size). That missed our marks, but beat predicting no change between like cases. The others' mean misses were: HISS 0.36 eV (17%), r²SCAN 0.39 eV (18%). At the Si and Ge of a channel, its barriers counted from H₂ in the gas were on average 0.33 eV too low (21%), and its energies to free an H atom 0.48 eV too high (18%). Some of the measured barriers count from H₂ dissolved in the oxide, which could move that first error by 0.1 eV (6%) either way. Those are all in Si, SiGe, SiC or SiO₂, and no other material's, passivant's or step's energy was checked."], "members": [{"member": "0%: a dangling bond on N, backed by three Ga, with GaN", "note": "In HSE06 and r²SCAN the H that is given off ends bonded to Si230, and not as a free atom. In HSE06 and r²SCAN the program warned that an end may lie above its minimum, which would make the barrier from it too low. In HSE06 the path passes a well of at least 0.29 eV, so it is more than one step, and only one of its tops was climbed. In HSE06 the path dips at least 0.20 eV under its end on that side of the top, so the barrier from that dip is higher.", "HSE06": 0.26, "HISS": 0.36, "LC-ωPBE": 0.38, "r²SCAN": 0.26, "r²SCAN+rVV10": 0.26, "RPBE": 0.24}, {"member": "25%: a dangling bond on N, backed by two Ga and one Al, with Al₀.₂₅Ga₀.₇₅N", "note": "In HSE06 and r²SCAN the H that is given off ends bonded to Si230, and not as a free atom. In HSE06 the program warned that an end may lie above its minimum, which would make the barrier from it too low. In HSE06 the path passes a well of at least 0.34 eV, so it is more than one step, and only one of its tops was climbed. In HSE06 the path dips at least 0.18 eV under its end on that side of the top, so the barrier from that dip is higher.", "HSE06": 0.25, "HISS": 0.35, "LC-ωPBE": 0.37, "r²SCAN": 0.25, "r²SCAN+rVV10": 0.25, "RPBE": 0.23}], "agreement": {"margin": 0.05, "all methods": {"on_each_member's_sign": {"agree": 2, "disagree": 0}, "on_each_pair's_order": {"agree": 0, "disagree": 0, "too_close_to_tell": 1}}, "HISS against HSE06": {"on_each_member's_sign": {"agree": 2, "disagree": 0}, "on_each_pair's_order": {"agree": 0, "disagree": 0, "too_close_to_tell": 1}, "mean_difference": 0.1, "mean_absolute_difference_as_percent_of_the_mean_size": 39.2, "mean_absolute_difference_in_changes_between_members_as_percent_of_their_mean_size": null}, "LC-ωPBE against HSE06": {"on_each_member's_sign": {"agree": 2, "disagree": 0}, "on_each_pair's_order": {"agree": 0, "disagree": 0, "too_close_to_tell": 1}, "mean_difference": 0.12, "mean_absolute_difference_as_percent_of_the_mean_size": 47.1, "mean_absolute_difference_in_changes_between_members_as_percent_of_their_mean_size": null}, "r²SCAN against HSE06": {"on_each_member's_sign": {"agree": 2, "disagree": 0}, "on_each_pair's_order": {"agree": 0, "disagree": 0, "too_close_to_tell": 1}, "mean_difference": 0.0, "mean_absolute_difference_as_percent_of_the_mean_size": 0.0, "mean_absolute_difference_in_changes_between_members_as_percent_of_their_mean_size": null}, "r²SCAN+rVV10 against HSE06": {"on_each_member's_sign": {"agree": 2, "disagree": 0}, "on_each_pair's_order": {"agree": 0, "disagree": 0, "too_close_to_tell": 1}, "mean_difference": 0.0, "mean_absolute_difference_as_percent_of_the_mean_size": 0.0, "mean_absolute_difference_in_changes_between_members_as_percent_of_their_mean_size": null}, "RPBE against HSE06": {"on_each_member's_sign": {"agree": 2, "disagree": 0}, "on_each_pair's_order": {"agree": 0, "disagree": 0, "too_close_to_tell": 1}, "mean_difference": -0.02, "mean_absolute_difference_as_percent_of_the_mean_size": 7.8, "mean_absolute_difference_in_changes_between_members_as_percent_of_their_mean_size": null}}}, {"quantity": "the reverse barrier, in eV", "methods_and_checks": ["Plane-wave PAW DFT, with waves that fade out about a cutoff of 510 eV and end at 561, the one k-point (¼, ¼, ¼) and 0.01 eV of Gaussian smearing. A learned potential proposed each route, and r²SCAN and HSE06 each relaxed its ends and its elastic band, unless a member's note says otherwise. The other hybrids are single points on HSE06's path, and the other functionals on r²SCAN's. Each member has its own lowest route, so the partner atoms can differ, as well as what the series changes. A route has a start and an end. Each is this route's own local minimum, with the reactants or the products side by side, and their lowest form can lie well under it. A site alone was relaxed once from the clean stack's structure, with no search for lower forms. Against 10 measured activation energies of H₂'s reaction with dangling bonds and of the H's loss, with zero-point terms, HSE06 was 0.35 eV off on average (16% of their size). That missed our marks, but beat predicting no change between like cases. The others' mean misses were: HISS 0.36 eV (17%), r²SCAN 0.39 eV (18%). At the Si and Ge of a channel, its barriers counted from H₂ in the gas were on average 0.33 eV too low (21%), and its energies to free an H atom 0.48 eV too high (18%). Some of the measured barriers count from H₂ dissolved in the oxide, which could move that first error by 0.1 eV (6%) either way. Those are all in Si, SiGe, SiC or SiO₂, and no other material's, passivant's or step's energy was checked."], "members": [{"member": "0%: a dangling bond on N, backed by three Ga, with GaN", "note": "In HSE06 and r²SCAN the H that is given off ends bonded to Si230, and not as a free atom. In HSE06 and r²SCAN the program warned that an end may lie above its minimum, which would make the barrier from it too low. In HSE06 the path passes a well of at least 0.29 eV, so it is more than one step, and only one of its tops was climbed. In HSE06 the path dips at least 0.20 eV under its end on that side of the top, so the barrier from that dip is higher.", "HSE06": 0.96, "HISS": 0.95, "LC-ωPBE": 0.96, "r²SCAN": 0.86, "r²SCAN+rVV10": 0.86, "RPBE": 0.88}, {"member": "25%: a dangling bond on N, backed by two Ga and one Al, with Al₀.₂₅Ga₀.₇₅N", "note": "In HSE06 and r²SCAN the H that is given off ends bonded to Si230, and not as a free atom. In HSE06 the program warned that an end may lie above its minimum, which would make the barrier from it too low. In HSE06 the path passes a well of at least 0.34 eV, so it is more than one step, and only one of its tops was climbed. In HSE06 the path dips at least 0.18 eV under its end on that side of the top, so the barrier from that dip is higher.", "HSE06": 0.92, "HISS": 0.91, "LC-ωPBE": 0.93, "r²SCAN": 0.83, "r²SCAN+rVV10": 0.82, "RPBE": 0.84}], "agreement": {"margin": 0.05, "all methods": {"on_each_member's_sign": {"agree": 2, "disagree": 0}, "on_each_pair's_order": {"agree": 0, "disagree": 0, "too_close_to_tell": 1}}, "HISS against HSE06": {"on_each_member's_sign": {"agree": 2, "disagree": 0}, "on_each_pair's_order": {"agree": 0, "disagree": 0, "too_close_to_tell": 1}, "mean_difference": -0.01, "mean_absolute_difference_as_percent_of_the_mean_size": 1.1, "mean_absolute_difference_in_changes_between_members_as_percent_of_their_mean_size": null}, "LC-ωPBE against HSE06": {"on_each_member's_sign": {"agree": 2, "disagree": 0}, "on_each_pair's_order": {"agree": 0, "disagree": 0, "too_close_to_tell": 1}, "mean_difference": 0.005, "mean_absolute_difference_as_percent_of_the_mean_size": 0.5, "mean_absolute_difference_in_changes_between_members_as_percent_of_their_mean_size": null}, "r²SCAN against HSE06": {"on_each_member's_sign": {"agree": 2, "disagree": 0}, "on_each_pair's_order": {"agree": 0, "disagree": 0, "too_close_to_tell": 1}, "mean_difference": -0.095, "mean_absolute_difference_as_percent_of_the_mean_size": 10.1, "mean_absolute_difference_in_changes_between_members_as_percent_of_their_mean_size": null}, "r²SCAN+rVV10 against HSE06": {"on_each_member's_sign": {"agree": 2, "disagree": 0}, "on_each_pair's_order": {"agree": 0, "disagree": 0, "too_close_to_tell": 1}, "mean_difference": -0.1, "mean_absolute_difference_as_percent_of_the_mean_size": 10.6, "mean_absolute_difference_in_changes_between_members_as_percent_of_their_mean_size": null}, "RPBE against HSE06": {"on_each_member's_sign": {"agree": 2, "disagree": 0}, "on_each_pair's_order": {"agree": 0, "disagree": 0, "too_close_to_tell": 1}, "mean_difference": -0.08, "mean_absolute_difference_as_percent_of_the_mean_size": 8.5, "mean_absolute_difference_in_changes_between_members_as_percent_of_their_mean_size": null}}}, {"quantity": "the reaction energy, in eV", "methods_and_checks": ["Plane-wave PAW DFT, with waves that fade out about a cutoff of 510 eV and end at 561, the one k-point (¼, ¼, ¼) and 0.01 eV of Gaussian smearing. A learned potential proposed each route, and r²SCAN and HSE06 each relaxed its ends and its elastic band, unless a member's note says otherwise. The other hybrids are single points on HSE06's path, and the other functionals on r²SCAN's. Each member has its own lowest route, so the partner atoms can differ, as well as what the series changes. A route has a start and an end. Each is this route's own local minimum, with the reactants or the products side by side, and their lowest form can lie well under it. A site alone was relaxed once from the clean stack's structure, with no search for lower forms. Against 10 measured activation energies of H₂'s reaction with dangling bonds and of the H's loss, with zero-point terms, HSE06 was 0.35 eV off on average (16% of their size). That missed our marks, but beat predicting no change between like cases. The others' mean misses were: HISS 0.36 eV (17%), r²SCAN 0.39 eV (18%). At the Si and Ge of a channel, its barriers counted from H₂ in the gas were on average 0.33 eV too low (21%), and its energies to free an H atom 0.48 eV too high (18%). Some of the measured barriers count from H₂ dissolved in the oxide, which could move that first error by 0.1 eV (6%) either way. Those are all in Si, SiGe, SiC or SiO₂, and no other material's, passivant's or step's energy was checked."], "members": [{"member": "0%: a dangling bond on N, backed by three Ga, with GaN", "note": "In HSE06 and r²SCAN the H that is given off ends bonded to Si230, and not as a free atom. In HSE06 and r²SCAN the program warned that an end may lie above its minimum, which would make the barrier from it too low. In HSE06 the path passes a well of at least 0.29 eV, so it is more than one step, and only one of its tops was climbed. In HSE06 the path dips at least 0.20 eV under its end on that side of the top, so the barrier from that dip is higher.", "HSE06": -0.7, "HISS": -0.59, "LC-ωPBE": -0.58, "r²SCAN": -0.6, "r²SCAN+rVV10": -0.59, "RPBE": -0.64}, {"member": "25%: a dangling bond on N, backed by two Ga and one Al, with Al₀.₂₅Ga₀.₇₅N", "note": "In HSE06 and r²SCAN the H that is given off ends bonded to Si230, and not as a free atom. In HSE06 the program warned that an end may lie above its minimum, which would make the barrier from it too low. In HSE06 the path passes a well of at least 0.34 eV, so it is more than one step, and only one of its tops was climbed. In HSE06 the path dips at least 0.18 eV under its end on that side of the top, so the barrier from that dip is higher.", "HSE06": -0.67, "HISS": -0.56, "LC-ωPBE": -0.56, "r²SCAN": -0.58, "r²SCAN+rVV10": -0.58, "RPBE": -0.61}], "agreement": {"margin": 0.05, "all methods": {"on_each_member's_sign": {"agree": 2, "disagree": 0}, "on_each_pair's_order": {"agree": 0, "disagree": 0, "too_close_to_tell": 1}}, "HISS against HSE06": {"on_each_member's_sign": {"agree": 2, "disagree": 0}, "on_each_pair's_order": {"agree": 0, "disagree": 0, "too_close_to_tell": 1}, "mean_difference": 0.11, "mean_absolute_difference_as_percent_of_the_mean_size": 16.1, "mean_absolute_difference_in_changes_between_members_as_percent_of_their_mean_size": null}, "LC-ωPBE against HSE06": {"on_each_member's_sign": {"agree": 2, "disagree": 0}, "on_each_pair's_order": {"agree": 0, "disagree": 0, "too_close_to_tell": 1}, "mean_difference": 0.115, "mean_absolute_difference_as_percent_of_the_mean_size": 16.8, "mean_absolute_difference_in_changes_between_members_as_percent_of_their_mean_size": null}, "r²SCAN against HSE06": {"on_each_member's_sign": {"agree": 2, "disagree": 0}, "on_each_pair's_order": {"agree": 0, "disagree": 0, "too_close_to_tell": 1}, "mean_difference": 0.095, "mean_absolute_difference_as_percent_of_the_mean_size": 13.9, "mean_absolute_difference_in_changes_between_members_as_percent_of_their_mean_size": null}, "r²SCAN+rVV10 against HSE06": {"on_each_member's_sign": {"agree": 2, "disagree": 0}, "on_each_pair's_order": {"agree": 0, "disagree": 0, "too_close_to_tell": 1}, "mean_difference": 0.1, "mean_absolute_difference_as_percent_of_the_mean_size": 14.6, "mean_absolute_difference_in_changes_between_members_as_percent_of_their_mean_size": null}, "RPBE against HSE06": {"on_each_member's_sign": {"agree": 2, "disagree": 0}, "on_each_pair's_order": {"agree": 0, "disagree": 0, "too_close_to_tell": 1}, "mean_difference": 0.06, "mean_absolute_difference_as_percent_of_the_mean_size": 8.8, "mean_absolute_difference_in_changes_between_members_as_percent_of_their_mean_size": null}}}, {"quantity": "the top's height over the separated reactants, with the site neutral, any molecule in the gas and any carrier at the band edge of the material that each member names, in eV", "methods_and_checks": ["Plane-wave PAW DFT, with waves that fade out about a cutoff of 510 eV and end at 561, the one k-point (¼, ¼, ¼) and 0.01 eV of Gaussian smearing. A learned potential proposed each route, and r²SCAN and HSE06 each relaxed its ends and its elastic band, unless a member's note says otherwise. The other hybrids are single points on HSE06's path, and the other functionals on r²SCAN's. Each member has its own lowest route, so the partner atoms can differ, as well as what the series changes. A route has a start and an end. Each is this route's own local minimum, with the reactants or the products side by side, and their lowest form can lie well under it. A site alone was relaxed once from the clean stack's structure, with no search for lower forms. Against 10 measured activation energies of H₂'s reaction with dangling bonds and of the H's loss, with zero-point terms, HSE06 was 0.35 eV off on average (16% of their size). That missed our marks, but beat predicting no change between like cases. The others' mean misses were: HISS 0.36 eV (17%), r²SCAN 0.39 eV (18%). At the Si and Ge of a channel, its barriers counted from H₂ in the gas were on average 0.33 eV too low (21%), and its energies to free an H atom 0.48 eV too high (18%). Some of the measured barriers count from H₂ dissolved in the oxide, which could move that first error by 0.1 eV (6%) either way. Those are all in Si, SiGe, SiC or SiO₂, and no other material's, passivant's or step's energy was checked."], "members": [{"member": "0%: a dangling bond on N, backed by three Ga, with GaN", "note": "In HSE06 and r²SCAN the H that is given off ends bonded to Si230, and not as a free atom. In HSE06 and r²SCAN the program warned that an end may lie above its minimum, which would make the barrier from it too low. In HSE06 the path passes a well of at least 0.29 eV, so it is more than one step, and only one of its tops was climbed. In HSE06 the path dips at least 0.20 eV under its end on that side of the top, so the barrier from that dip is higher.", "HSE06": 0.44, "HISS": 0.48, "LC-ωPBE": 0.51, "r²SCAN": 0.36, "r²SCAN+rVV10": 0.24, "RPBE": 0.7}, {"member": "25%: a dangling bond on N, backed by two Ga and one Al, with Al₀.₂₅Ga₀.₇₅N", "note": "In HSE06 and r²SCAN the H that is given off ends bonded to Si230, and not as a free atom. In HSE06 the program warned that an end may lie above its minimum, which would make the barrier from it too low. In HSE06 the path passes a well of at least 0.34 eV, so it is more than one step, and only one of its tops was climbed. In HSE06 the path dips at least 0.18 eV under its end on that side of the top, so the barrier from that dip is higher.", "HSE06": 0.43, "HISS": 0.47, "LC-ωPBE": 0.5, "r²SCAN": 0.36, "r²SCAN+rVV10": 0.24, "RPBE": 0.71}], "agreement": {"margin": 0.05, "all methods": {"on_each_member's_sign": {"agree": 2, "disagree": 0}, "on_each_pair's_order": {"agree": 0, "disagree": 0, "too_close_to_tell": 1}}, "HISS against HSE06": {"on_each_member's_sign": {"agree": 2, "disagree": 0}, "on_each_pair's_order": {"agree": 0, "disagree": 0, "too_close_to_tell": 1}, "mean_difference": 0.04, "mean_absolute_difference_as_percent_of_the_mean_size": 9.2, "mean_absolute_difference_in_changes_between_members_as_percent_of_their_mean_size": null}, "LC-ωPBE against HSE06": {"on_each_member's_sign": {"agree": 2, "disagree": 0}, "on_each_pair's_order": {"agree": 0, "disagree": 0, "too_close_to_tell": 1}, "mean_difference": 0.07, "mean_absolute_difference_as_percent_of_the_mean_size": 16.1, "mean_absolute_difference_in_changes_between_members_as_percent_of_their_mean_size": null}, "r²SCAN against HSE06": {"on_each_member's_sign": {"agree": 2, "disagree": 0}, "on_each_pair's_order": {"agree": 0, "disagree": 0, "too_close_to_tell": 1}, "mean_difference": -0.075, "mean_absolute_difference_as_percent_of_the_mean_size": 17.2, "mean_absolute_difference_in_changes_between_members_as_percent_of_their_mean_size": null}, "r²SCAN+rVV10 against HSE06": {"on_each_member's_sign": {"agree": 2, "disagree": 0}, "on_each_pair's_order": {"agree": 0, "disagree": 0, "too_close_to_tell": 1}, "mean_difference": -0.195, "mean_absolute_difference_as_percent_of_the_mean_size": 44.8, "mean_absolute_difference_in_changes_between_members_as_percent_of_their_mean_size": null}, "RPBE against HSE06": {"on_each_member's_sign": {"agree": 2, "disagree": 0}, "on_each_pair's_order": {"agree": 0, "disagree": 0, "too_close_to_tell": 1}, "mean_difference": 0.27, "mean_absolute_difference_as_percent_of_the_mean_size": 62.1, "mean_absolute_difference_in_changes_between_members_as_percent_of_their_mean_size": null}}}, {"quantity": "the reaction energy between the separated reactants and products, in eV", "methods_and_checks": ["Plane-wave PAW DFT, with waves that fade out about a cutoff of 510 eV and end at 561, the one k-point (¼, ¼, ¼) and 0.01 eV of Gaussian smearing. A learned potential proposed each route, and r²SCAN and HSE06 each relaxed its ends and its elastic band, unless a member's note says otherwise. The other hybrids are single points on HSE06's path, and the other functionals on r²SCAN's. Each member has its own lowest route, so the partner atoms can differ, as well as what the series changes. A route has a start and an end. Each is this route's own local minimum, with the reactants or the products side by side, and their lowest form can lie well under it. A site alone was relaxed once from the clean stack's structure, with no search for lower forms. Against 10 measured activation energies of H₂'s reaction with dangling bonds and of the H's loss, with zero-point terms, HSE06 was 0.35 eV off on average (16% of their size). That missed our marks, but beat predicting no change between like cases. The others' mean misses were: HISS 0.36 eV (17%), r²SCAN 0.39 eV (18%). At the Si and Ge of a channel, its barriers counted from H₂ in the gas were on average 0.33 eV too low (21%), and its energies to free an H atom 0.48 eV too high (18%). Some of the measured barriers count from H₂ dissolved in the oxide, which could move that first error by 0.1 eV (6%) either way. Those are all in Si, SiGe, SiC or SiO₂, and no other material's, passivant's or step's energy was checked."], "members": [{"member": "0%: a dangling bond on N, backed by three Ga, with GaN", "note": "In HSE06 and r²SCAN the H that is given off ends bonded to Si230, and not as a free atom. In HSE06 and r²SCAN the program warned that an end may lie above its minimum, which would make the barrier from it too low. In HSE06 the path passes a well of at least 0.29 eV, so it is more than one step, and only one of its tops was climbed. In HSE06 the path dips at least 0.20 eV under its end on that side of the top, so the barrier from that dip is higher.", "HSE06": -0.37, "HISS": -0.41, "LC-ωPBE": -0.46, "r²SCAN": -0.16, "r²SCAN+rVV10": -0.21, "RPBE": -0.04}, {"member": "25%: a dangling bond on N, backed by two Ga and one Al, with Al₀.₂₅Ga₀.₇₅N", "note": "In HSE06 and r²SCAN the H that is given off ends bonded to Si230, and not as a free atom. In HSE06 the program warned that an end may lie above its minimum, which would make the barrier from it too low. In HSE06 the path passes a well of at least 0.34 eV, so it is more than one step, and only one of its tops was climbed. In HSE06 the path dips at least 0.18 eV under its end on that side of the top, so the barrier from that dip is higher.", "HSE06": -0.35, "HISS": -0.39, "LC-ωPBE": -0.45, "r²SCAN": -0.14, "r²SCAN+rVV10": -0.18, "RPBE": 0.0}], "agreement": {"margin": 0.05, "all methods": {"on_each_member's_sign": {"agree": 0, "disagree": 0, "too_close_to_tell": 2}, "on_each_pair's_order": {"agree": 0, "disagree": 0, "too_close_to_tell": 1}}, "HISS against HSE06": {"on_each_member's_sign": {"agree": 2, "disagree": 0}, "on_each_pair's_order": {"agree": 0, "disagree": 0, "too_close_to_tell": 1}, "mean_difference": -0.04, "mean_absolute_difference_as_percent_of_the_mean_size": 11.1, "mean_absolute_difference_in_changes_between_members_as_percent_of_their_mean_size": null}, "LC-ωPBE against HSE06": {"on_each_member's_sign": {"agree": 2, "disagree": 0}, "on_each_pair's_order": {"agree": 0, "disagree": 0, "too_close_to_tell": 1}, "mean_difference": -0.095, "mean_absolute_difference_as_percent_of_the_mean_size": 26.4, "mean_absolute_difference_in_changes_between_members_as_percent_of_their_mean_size": null}, "r²SCAN against HSE06": {"on_each_member's_sign": {"agree": 2, "disagree": 0}, "on_each_pair's_order": {"agree": 0, "disagree": 0, "too_close_to_tell": 1}, "mean_difference": 0.21, "mean_absolute_difference_as_percent_of_the_mean_size": 58.3, "mean_absolute_difference_in_changes_between_members_as_percent_of_their_mean_size": null}, "r²SCAN+rVV10 against HSE06": {"on_each_member's_sign": {"agree": 2, "disagree": 0}, "on_each_pair's_order": {"agree": 0, "disagree": 0, "too_close_to_tell": 1}, "mean_difference": 0.165, "mean_absolute_difference_as_percent_of_the_mean_size": 45.8, "mean_absolute_difference_in_changes_between_members_as_percent_of_their_mean_size": null}, "RPBE against HSE06": {"on_each_member's_sign": {"agree": 0, "disagree": 0, "too_close_to_tell": 2}, "on_each_pair's_order": {"agree": 0, "disagree": 0, "too_close_to_tell": 1}, "mean_difference": 0.34, "mean_absolute_difference_as_percent_of_the_mean_size": 94.4, "mean_absolute_difference_in_changes_between_members_as_percent_of_their_mean_size": null}}}]}